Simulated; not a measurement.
{"material": "amorphous SiO₂/largely crystalline HfO₂ with an oxide layer of 50% Sn and 50% Te", "family": "dipole layers between amorphous silica and largely crystalline hafnia", "design": {"dopant": "Sn", "codopant": "Te", "share": 50}, "added_cations_1e14_per_cm2": {"Sn": 3.63, "Te": 3.63}, "method": "Learned potentials made this structure. NEP89 quenched the two films, and PET-MAD relaxed them, and then, with every mass set to 25 u, melted the middle of the stack at 5000 K, held it at 3200 K for 4.5 ps, cooled it to 1400 K in 9 ps and then to 100 K, and relaxed it. r²SCAN at 500 eV (PAW, Γ point, dipole correction) then relaxed it for up to 12 steps, towards 0.12 eV/Å. Atoms tagged 0 stayed where the potentials put them, and those tagged 2 moved as one body. The undoped stacks' and crystalline oxides' values were calculated beforehand in the DFT code, with the same PAW files. A threshold shift is the vacuum step of a blank, which is the same stack with a layer of HfO₂, less this stack's.", "check_against_measurements": "This method missed its check: for six elements, differences between mean shifts were 0.32 V off, where 0.25 was allowed and predicting no change gives 0.44. That supports a large change's direction, and not its size. The other quantities are unchecked. No measured shift was compared for Sn. No measured shift was compared for Te.", "limits": "There is no silicon channel, gate metal or fixed charge, and the layer was put at the interface by hand. The potentials have no explicit long-range electrostatics. PET-MAD's energies favour large dipoles more than r²SCAN's do, so it probably exaggerates differences between layers. The slab's free faces can set its gap. The melt's height is fixed by an assumed volume for each oxide, which the added thickness mostly repeats.", "note": "This is one small glass. Its step scatters from glass to glass by 0.6 to 1.2 V, depending on the layer, so only the mean of many is a prediction. A state's shares are as the DFT code divides it among the atoms, and another division would give other shares.", "zero_of_the_shifts": "The blank only adds HfO₂ to HfO₂, which should shift nothing, yet its vacuum step lies 0.26 ± 0.05 V from that of the stack with no layer, for an unknown cause. So the zero of these shifts is unsure by about that much, and those from the blank were mostly more negative than the measured ones.", "threshold_shift_of_all_cells_V": {"mean": -0.39, "standard_error": 0.078, "cells": 126, "mean_from_the_stack_with_no_layer": -0.134}, "r2SCAN": {"vacuum_step_hafnia_less_silica_eV": -1.698, "slab_gap_eV": 3.306, "highest_filled_state_shares": {"O": 0.94, "Si": 0.02, "Hf": 0.0, "Te": 0.04, "Sn": 0.0}, "lowest_empty_state_shares": {"O": 0.57, "Si": 0.01, "Hf": 0.04, "Te": 0.12, "Sn": 0.26}, "threshold_shift_V": -0.225, "largest_force_left_eV_per_angstrom": 0.117, "dopants": {"Sn": {"effective_coordination_number": 4.39, "oxygen_bond_angstrom": 1.977, "share_of_its_oxygens_on_Si": 0.19, "share_of_its_oxygens_on_Hf": 0.69}, "Te": {"effective_coordination_number": 3.11, "oxygen_bond_angstrom": 1.918, "share_of_its_oxygens_on_Si": 0.23, "share_of_its_oxygens_on_Hf": 0.62}}, "Si_O_Si_bridges": 44, "oxygens_on_one_Si": 8, "O_O_bonds": 0}, "structure_from_the_learned_potentials": {"cell_angstrom": [10.5, 10.5, 30.0], "elements": "O O O O O Si O Si O O O O Si O Si O Si O Si O O O O Si O Si Si Si O Si O O O Si O Si Si O Si Si O O Si O O Si O Si O O O O O O O Si Si O O O O Si O O O O O O Si O O Si O O O O Hf O Hf Hf Hf Hf O O O O O O O Hf O O O O O O Hf O Hf Hf O O O O O O Hf O O O O Hf O Hf O O O Hf O Hf O O O O Hf O O O O O Hf Hf Hf O O Hf Hf O O Hf O Hf Hf Hf Te Sn Te O O O O Sn O O O O O O Sn O O Sn O Te O O O Te", "tags": "111010001010100110011111111010010001111111010010001100111010000001000010112111222221212221211121221211112122112121212222221122122212111112112112111111111111111111111111", "positions_angstrom": [[5.05, 1.616, 10.551], [2.752, 7.684, 10.051], [7.138, 5.355, 12.335], [7.817, 4.798, 8.179], [9.48, 3.938, 16.271], [1.522, 1.25, 6.428], [5.402, 3.393, 7.922], [4.64, 0.647, 6.559], [6.777, 9.584, 12.795], [2.52, 8.545, 5.608], [4.245, 4.305, 10.003], [1.077, 5.396, 6.909], [4.64, 0.291, 9.657], [9.558, 6.74, 8.14], [8.636, 4.002, 7.022], [9.851, 0.96, 9.774], [2.317, 6.686, 11.242], [3.071, 0.876, 6.314], [10.462, 2.067, 8.781], [1.933, 7.59, 12.514], [1.212, 5.794, 10.466], [7.5, 6.655, 9.917], [5.255, 8.776, 16.603], [0.296, 4.492, 10.694], [0.418, 1.576, 12.106], [8.348, 9.1, 12.823], [2.756, 8.704, 13.401], [1.106, 8.886, 6.325], [8.602, 6.399, 17.165], [4.436, 5.568, 5.927], [0.708, 10.421, 5.865], [0.651, 3.19, 9.81], [4.964, 9.688, 5.925], [10.241, 6.297, 6.72], [1.336, 2.779, 5.822], [5.512, 9.016, 11.899], [6.154, 4.778, 13.492], [8.218, 1.972, 11.617], [3.874, 4.139, 11.59], [9.56, 1.056, 11.371], [9.322, 4.968, 10.273], [0.407, 4.13, 12.272], [2.011, 4.146, 6.455], [9.288, 10.079, 11.948], [1.316, 8.785, 7.952], [4.153, 4.334, 8.406], [2.741, 3.009, 11.837], [5.995, 3.208, 6.397], [0.04, 7.7, 5.942], [4.352, 5.691, 7.547], [8.404, 7.63, 12.155], [9.008, 8.994, 14.301], [7.597, 3.036, 6.292], [9.241, 5.176, 6.053], [3.097, 10.209, 9.549], [1.31, 2.818, 12.625], [7.225, 6.739, 11.509], [9.753, 3.099, 7.763], [5.783, 7.435, 11.698], [5.626, 4.54, 5.533], [3.855, 8.33, 7.847], [4.02, 8.399, 6.217], [4.667, 7.1, 5.481], [5.421, 1.825, 5.793], [1.115, 1.322, 7.973], [5.51, 9.634, 10.399], [2.792, 3.655, 7.808], [5.012, 0.698, 8.143], [2.661, 8.774, 8.869], [3.067, 4.83, 5.413], [5.125, 3.816, 12.607], [8.626, 5.834, 9.108], [4.228, 3.727, 15.708], [5.51, 8.346, 20.38], [2.121, 2.049, 24.586], [2.254, 8.288, 20.565], [3.8, 9.669, 20.427], [2.212, 0.405, 20.929], [7.37, 8.447, 24.159], [2.119, 5.861, 23.064], [0.37, 8.448, 24.162], [0.37, 3.196, 24.161], [7.371, 6.974, 22.771], [9.197, 0.221, 20.97], [0.37, 9.698, 22.577], [5.132, 5.934, 14.141], [0.371, 1.725, 22.771], [5.621, 7.302, 24.585], [0.371, 4.448, 22.579], [3.836, 4.085, 20.483], [9.118, 9.741, 24.532], [3.111, 7.662, 17.833], [1.749, 2.08, 16.944], [5.768, 5.68, 16.853], [9.119, 2.049, 24.585], [7.367, 0.976, 19.505], [3.871, 8.447, 24.162], [7.369, 1.724, 22.771], [2.097, 1.593, 19.105], [5.619, 5.86, 23.063], [0.388, 7.998, 18.877], [2.09, 5.543, 20.946], [5.435, 5.686, 20.853], [8.991, 3.119, 20.546], [2.12, 7.3, 24.587], [2.106, 3.025, 20.635], [5.619, 0.611, 23.061], [9.12, 7.3, 24.587], [3.74, 5.426, 18.974], [1.194, 9.638, 16.35], [3.868, 4.446, 22.58], [0.341, 9.328, 20.454], [7.37, 9.698, 22.575], [7.739, 4.73, 16.608], [3.868, 9.697, 22.578], [5.756, 3.19, 20.596], [2.118, 9.742, 24.535], [2.119, 0.612, 23.062], [0.37, 6.975, 22.772], [9.12, 0.612, 23.06], [5.62, 2.051, 24.586], [5.619, 4.492, 24.537], [5.456, 0.311, 20.894], [8.924, 8.34, 20.388], [7.37, 3.196, 24.162], [3.87, 1.724, 22.772], [7.477, 1.67, 8.888], [3.87, 6.973, 22.775], [7.368, 4.448, 22.578], [2.117, 4.491, 24.538], [7.283, 9.679, 20.417], [9.12, 5.861, 23.062], [9.337, 1.483, 19.312], [3.108, 8.139, 14.875], [3.332, 10.4, 18.583], [3.155, 9.282, 16.602], [5.883, 2.098, 18.8], [9.119, 4.49, 24.535], [3.915, 2.602, 18.898], [7.419, 4.38, 20.476], [5.62, 9.742, 24.534], [0.359, 4.197, 20.442], [2.018, 6.768, 19.216], [3.87, 3.196, 24.163], [6.828, 2.561, 10.292], [3.061, 2.161, 15.442], [5.45, 6.774, 19.152], [3.366, 5.64, 11.904], [0.462, 0.245, 19.088], [7.287, 9.043, 18.415], [7.137, 3.628, 18.335], [0.201, 9.921, 14.709], [0.365, 2.787, 18.899], [8.976, 1.221, 17.398], [1.685, 2.813, 14.202], [1.71, 9.941, 13.468], [7.301, 6.139, 19.379], [4.098, 9.22, 12.629], [10.307, 2.222, 16.356], [9.998, 1.224, 14.722], [0.401, 5.496, 18.902], [9.235, 6.846, 18.999], [3.798, 0.424, 15.485], [4.231, 5.664, 15.796], [7.007, 4.259, 14.744], [5.944, 0.898, 17.212], [9.21, 5.605, 20.887], [6.81, 9.787, 16.72]]}, "structure_after_r2SCAN": {"cell_angstrom": [10.5, 10.5, 30.0], "elements": "O O O O O Si O Si O O O O Si O Si O Si O Si O O O O Si O Si Si Si O Si O O O Si O Si Si O Si Si O O Si O O Si O Si O O O O O O O Si Si O O O O Si O O O O O O Si O O Si O O O O Hf O Hf Hf Hf Hf O O O O O O O Hf O O O O O O Hf O Hf Hf O O O O O O Hf O O O O Hf O Hf O O O Hf O Hf O O O O Hf O O O O O Hf Hf Hf O O Hf Hf O O Hf O Hf Hf Hf Te Sn Te O O O O Sn O O O O O O Sn O O Sn O Te O O O Te", "tags": "111010001010100110011111111010010001111111010010001100111010000001000010112111222221212221211121221211112122112121212222221122122212111112112112111111111111111111111111", "positions_angstrom": [[4.986, 1.659, 10.52], [2.734, 7.705, 10.068], [6.962, 5.384, 12.309], [7.817, 4.798, 8.179], [9.119, 4.088, 16.283], [1.522, 1.25, 6.428], [5.402, 3.393, 7.922], [4.64, 0.647, 6.559], [6.606, 9.595, 12.808], [2.52, 8.545, 5.608], [4.209, 4.3, 9.999], [1.077, 5.396, 6.909], [4.586, 0.322, 9.645], [9.558, 6.74, 8.14], [8.636, 4.002, 7.022], [9.787, 0.983, 9.757], [2.236, 6.69, 11.214], [3.071, 0.876, 6.314], [10.462, 2.067, 8.781], [1.819, 7.564, 12.499], [1.143, 5.825, 10.391], [7.487, 6.659, 9.909], [4.915, 8.927, 16.72], [0.262, 4.505, 10.65], [0.28, 1.593, 12.1], [8.178, 9.134, 12.814], [2.575, 8.727, 13.374], [1.106, 8.886, 6.325], [8.14, 6.558, 17.12], [4.436, 5.568, 5.927], [0.708, 10.421, 5.865], [0.649, 3.194, 9.798], [4.964, 9.688, 5.925], [10.241, 6.297, 6.72], [1.336, 2.779, 5.822], [5.363, 9.025, 11.891], [5.949, 4.815, 13.442], [8.108, 1.995, 11.579], [3.756, 4.101, 11.558], [9.438, 1.071, 11.342], [9.271, 4.937, 10.27], [0.347, 4.169, 12.226], [2.011, 4.146, 6.455], [9.126, 10.103, 11.93], [1.316, 8.785, 7.952], [4.153, 4.334, 8.406], [2.633, 2.962, 11.793], [5.995, 3.208, 6.397], [0.04, 7.7, 5.942], [4.352, 5.691, 7.547], [8.255, 7.654, 12.174], [8.814, 9.066, 14.3], [7.597, 3.036, 6.292], [9.241, 5.176, 6.053], [3.053, 10.233, 9.524], [1.196, 2.831, 12.58], [7.106, 6.762, 11.475], [9.753, 3.099, 7.763], [5.66, 7.456, 11.636], [5.626, 4.54, 5.533], [3.855, 8.33, 7.847], [4.02, 8.399, 6.217], [4.667, 7.1, 5.481], [5.421, 1.825, 5.793], [1.115, 1.322, 7.973], [5.431, 9.671, 10.412], [2.792, 3.655, 7.808], [5.012, 0.698, 8.143], [2.661, 8.774, 8.869], [3.067, 4.83, 5.413], [4.989, 3.787, 12.586], [8.626, 5.834, 9.108], [3.943, 3.786, 15.742], [4.989, 8.499, 20.198], [1.557, 2.185, 24.509], [1.709, 8.423, 20.516], [3.264, 9.787, 20.358], [1.656, 0.527, 20.846], [6.807, 8.582, 24.082], [1.555, 5.996, 22.987], [-0.194, 8.583, 24.085], [-0.193, 3.332, 24.084], [6.807, 7.109, 22.694], [8.652, 0.38, 20.879], [-0.194, 9.834, 22.5], [4.876, 5.952, 14.046], [-0.193, 1.861, 22.694], [5.058, 7.437, 24.508], [-0.193, 4.584, 22.502], [3.289, 4.218, 20.403], [8.554, 9.876, 24.455], [2.694, 7.838, 17.897], [1.322, 2.183, 16.899], [5.377, 5.816, 16.735], [8.556, 2.185, 24.508], [6.81, 1.182, 19.475], [3.307, 8.582, 24.085], [6.806, 1.86, 22.694], [1.567, 1.728, 19.051], [5.056, 5.996, 22.986], [-0.145, 8.151, 18.828], [1.54, 5.682, 20.872], [4.871, 5.842, 20.766], [8.468, 3.273, 20.463], [1.556, 7.436, 24.51], [1.558, 3.159, 20.568], [5.056, 0.747, 22.984], [8.556, 7.435, 24.51], [3.178, 5.536, 18.891], [0.875, 9.694, 16.321], [3.304, 4.582, 22.503], [-0.193, 9.493, 20.385], [6.806, 9.833, 22.498], [7.352, 4.859, 16.579], [3.304, 9.832, 22.501], [5.222, 3.356, 20.5], [1.554, 9.877, 24.458], [1.556, 0.747, 22.985], [-0.193, 7.11, 22.695], [8.556, 0.747, 22.983], [5.056, 2.186, 24.509], [5.056, 4.628, 24.46], [4.906, 0.44, 20.827], [8.394, 8.486, 20.365], [6.806, 3.332, 24.085], [3.307, 1.86, 22.695], [7.428, 1.703, 8.872], [3.306, 7.109, 22.698], [6.804, 4.583, 22.501], [1.553, 4.627, 24.461], [6.759, 9.85, 20.338], [8.557, 5.996, 22.985], [8.785, 1.643, 19.213], [2.902, 8.218, 14.877], [2.856, 10.57, 18.528], [2.832, 9.391, 16.604], [5.352, 2.273, 18.71], [8.556, 4.625, 24.458], [3.381, 2.744, 18.825], [6.892, 4.528, 20.397], [5.057, 9.878, 24.458], [-0.175, 4.336, 20.36], [1.485, 6.911, 19.168], [3.306, 3.332, 24.086], [6.764, 2.602, 10.247], [2.748, 2.249, 15.503], [4.909, 6.898, 19.049], [3.227, 5.592, 11.876], [-0.09, 0.398, 19.001], [7.004, 9.32, 18.333], [6.674, 3.772, 18.28], [-0.008, 10.025, 14.642], [-0.162, 2.926, 18.794], [8.449, 1.383, 17.279], [1.509, 2.885, 14.157], [1.493, 9.936, 13.396], [6.765, 6.299, 19.32], [3.937, 9.216, 12.61], [9.874, 2.34, 16.311], [9.765, 1.324, 14.665], [-0.135, 5.645, 18.838], [8.7, 7.013, 18.966], [3.432, 0.498, 15.45], [3.889, 5.717, 15.646], [6.742, 4.301, 14.725], [5.52, 1.074, 17.126], [8.669, 5.752, 20.815], [6.433, 9.989, 16.652]]}, "run_times": ["melt and quench of 2 cells with the learned potential PET-MAD, 64 runs (168 atoms): 2,907 to 5,144 s each on 4 vCPUs (AMD EPYC).", "r²SCAN relaxation, 128 runs (168 atoms): 144 to 926 s each on 16 vCPUs (AMD EPYC, Intel Xeon).", "HSE06 single point, 4 runs (168 atoms): 432 to 620 s each on 16 vCPUs (AMD EPYC)."]}